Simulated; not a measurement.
{"formula": "Sr2MnFeO6", "space_group": "Fm-3m", "property": "optical response and colour of a metal", "method": {"name": "r²SCAN+U (U = 1.7 eV on Mn and 2.5 eV on Fe)", "program": "dft", "known_error": "In our tests on 21 metals, its reflectance near 633 nm missed the measured one by 4 percentage points in the median, but by 19 to 28 in copper, TiN and AuAl₂, and in an earlier test by 38 in VN."}, "notes": ["The spectrum is that of independent particles, without local fields or spin–orbit coupling. The free electrons' damping isn't calculated, but taken as 0.1 eV. The transitions between bands are smeared by 0.1 eV, and their lifetimes, which would smooth peaks and dips, are left out.", "A reflectance is a flat surface's at normal incidence, and the colour is that of its mirror reflection in daylight. They and ε are means over polarisations. The film is free-standing and has that mean ε, and the sunlight is AM1.5G. The sphere is far smaller than the wavelength, and a value for a range is a mean over photon energy. The dip is the lowest clear local minimum from 390 to 750 nm, and its place is only rough.", "These are the figures of the magnetic order that is given, and can change much with that order. The plasma energy and colour can be far off if the moments are false.", "The lowest plasmon is taken as the first energy at which ε₁ rises through zero with an ε₂ under 2, or under 5 if that zero is sharp. The strongest peak of energy loss can lie far higher.", "The remaining notes are on the crystal's structure and ground state.", "r²SCAN+U can choose the wrong magnetic order, or give one to a crystal that really has none."], "caution": "The crystal's structure or ground state is in some doubt; see the notes after the results.", "values": {"unscreened_plasma_energy_of_free_electrons_eV": 3.23, "lowest_plasmon_eV": 1.52, "interband_onset_eV": null, "width_of_clear_window_above_plasmon_eV": 0.0, "reflectance_percent": {"450 nm": 25, "550 nm": 20, "633 nm": 12, "650 nm": 10}, "permittivity_at_633_nm": {"ε1": 3.8, "ε2": 1.2}, "dip_in_reflectance": {"wavelength_nm": 710, "reflectance_percent": 7}, "interband_ε2": {"0.5 eV": 16, "0.75 eV": 5.0, "1 eV": 2.4, "1.25 eV": 2.5, "1.5 eV": 1.7, "2 eV": 1.1, "3 eV": 6.6, "5 eV": 2.1}, "colour_CIELAB": {"L*": 50, "a*": -5, "b*": -11, "C*": 12}, "sunlight_absorbed_by_an_opaque_piece_percent": 66, "daylight_through_a_10_nm_film_percent": 72, "absorption_of_a_small_sphere_in_water_um2_per_um3": {"400 to 700 nm": 10, "700 to 1350 nm": 24}, "mean_interband_ε2_from_800_to_2500_nm": 4.7}, "structure": {"cell": {"a": 7.695}, "sites": [["Sr", "8c", 0.25, 0.25, 0.25], ["Mn", "4a", 0, 0, 0], ["Fe", "4b", 0.5, 0.5, 0.5], ["O", "24e", 0.2482, 0, 0]], "relaxed_in": "r²SCAN+U (U = 1.7 eV on Mn and 2.5 eV on Fe)", "starting_structure": "a calculated one from the Alexandria database"}, "ground_state": {"method": "r²SCAN+U", "program": "dft", "energy_above_hull_meV_per_atom": 26, "magnetic_order": "ferromagnetic"}, "notes_on_the_results": {"notes": ["With the transitions between bands, the lowest plasmon lies at 1.52 eV, where the mean ε₁ rises through zero and ε₂, with the free electrons' part, is 2.0.", "Up to 8 eV, the mean ε₂ of the transitions between bands has local peaks of 7.7 at 3.2 eV and 3.5 at 6.6 eV. It is already over 1 at 0.3 eV, the lowest energy that is looked at, so no onset is given. It is over 1 at the plasmon, so no clear window, in which it would stay under 1, opens there.", "Between 0.5 and 5 eV, a small sphere of it in water absorbs with its most prominent peak at 4.80 eV, where its cross-section for each volume is 68 μm² per μm³ and ε is 0.15 + 3.0i. The sphere's plasmon needs ε₁ near −3.5 and a small ε₂.", "The remaining notes are on the crystal's structure and ground state.", "The crystal comes out as a metal with its U, which suits insulators: a U favours moments, and an order of charges or orbitals that would open a gap can be missed."]}, "run_times": {"this_property": ["r²SCAN+U single point with independent-particle optics (10 atoms, 1,024 k-points, 106 bands, k·p interpolation between the k-points, spin-polarised): 92 s on 4 vCPUs (AMD EPYC)."]}}